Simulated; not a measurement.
{"formula": "La3Ni2Si4", "space_group": "C2/m", "property": "relaxed structure and formation energy", "method": {"name": "r²SCAN", "program": "dft", "known_error": "On alloys and other crystals with few anions or none in our tests, it missed measured formation enthalpies by 0.05 eV per atom and volumes by 1.5% on average. Its competing phases and elements may have used any of our builds. Put on one zero, their energies agreed within 0.13 meV per atom in nine of ten, but about one magnetic run in fifty ended in another state."}, "notes": ["The hull is built from a list of measured and predicted phases of these elements, in the same method. Most of those were relaxed by a learned potential and then loosely by DFT, which in a few left the potential's cell as it was.", "In our tests the cohesive energies of 22 transition metals missed by 0.4 eV per atom on average, and a compound carries its elements' errors in proportion.", "The states at the Fermi level are averaged over about 0.1 eV.", "A label such as La1 counts that element's sites, in the structure's order.", "The formation energy is relative to double hcp La, ferromagnetic fcc Ni and diamond Si."], "structure": {"cell": {"a": 11.43, "b": 4.06, "c": 8.401, "beta": 110.26}, "sites": [["La", "2a", 0, 0, 0], ["La", "4i", 0.3956, 0, 0.3248], ["Ni", "4i", 0.3159, 0, 0.6821], ["Si", "4i", 0.1461, 0, 0.4122], ["Si", "4i", 0.275, 0, 0.9317]], "relaxed_in": "r²SCAN", "before_relaxation": {"source": "a guess, made by putting other elements into a structure that a learned potential had relaxed, and scaling its cell", "space_group": "C2/m", "cell": {"a": 11.142, "b": 4.192, "c": 8.125, "beta": 107.63}, "sites": [["La", "2a", 0, 0, 0], ["La", "4i", 0.386, 0, 0.3107], ["Ni", "4i", 0.3043, 0, 0.6359], ["Si", "4i", 0.1162, 0, 0.3986], ["Si", "4i", 0.2862, 0, 0.9168]]}}, "values": {"formation_energy_eV_per_atom": -0.767, "energy_above_hull_meV_per_atom": 70, "cohesive_energy_eV_per_atom": 5.19, "band_gap_eV": 0.0, "states_at_fermi_level_per_eV_per_atom": 0.51, "unenhanced_sommerfeld_coefficient_mJ_per_K2_per_mol_of_atoms": 1.21, "density_g_per_cm3": 5.87, "volume_Å3_per_atom": 20.32, "magnetic_order": "none", "dimensions_of_bonding": 3, "is_polar": false, "nearest_neighbours_Å": {"Ni–Si": 2.28, "La–La": 3.08, "La–Si": 3.11}, "neighbours": {"La1": "8 Si (4 at 3.17, 2 at 3.28 and 2 at 3.38 Å), 4 Ni at 3.43 Å and 4 La at 3.90 Å", "La2": "3 La (1 at 3.08 and 2 at 3.90 Å), 8 Si at 3.11 to 3.38 Å and 4 Ni (2 at 3.14, 1 at 3.32 and 1 at 3.43 Å)", "Ni": "4 Si (2 at 2.28, 1 at 2.30 and 1 at 2.42 Å) and 6 La (2 at 3.14, 1 at 3.32 and 3 at 3.43 Å)", "Si1": "3 Ni (2 at 2.28 and 1 at 2.42 Å), 2 Si at 3.08 Å and 6 La at 3.16 to 3.38 Å", "Si2": "1 Ni at 2.30 Å, 2 Si at 2.49 Å and 6 La (3 at 3.11, 2 at 3.17 and 1 at 3.38 Å)"}, "shortest_distances_of_other_pairs_Å": {"Ni–Ni": 3.54}, "lowest_mixture_of_other_formulas": [{"formula": "La2NiSi3", "space_group": "P6/mmm", "share_of_atoms": 0.667, "formation_energy_eV_per_atom": -0.876, "structure_is_by_analogy": true}, {"formula": "LaNiSi", "space_group": "P2_13", "share_of_atoms": 0.333, "formation_energy_eV_per_atom": -0.76, "structure_is_from": "Alexandria"}], "energy_above_that_mixture_meV_per_atom": 70}, "notes_on_the_results": {"notes": ["DFT reaches this structure both by itself and after a learned potential has taken the relaxation's first steps. No distortion of lower symmetry was looked for, except any that an order of spins or orbitals brings, so the crystal may be unstable against one.", "Another structure of this formula, one from Alexandria in space group C2/m too but with its atoms arranged differently, lies 52 meV per atom below the crystal. That structure has a formation energy of −0.819 eV per atom and 21.0 Å³ per atom, and is listed with 9 atoms in its primitive cell. On its own mesh of k-points, that structure's gap is zero in r²SCAN.", "No lower state came from starting with parallel or opposed spins."]}, "run_times": {"relaxation_and_ground_state": ["The learned potential PET-OMat, first guess at the structure, which DFT may not use (9 atoms): 10 s on 4 vCPUs (Intel Xeon).", "r²SCAN single point, 6 runs (9 atoms): from 16 s (60 k-points, spin-polarised) to 31 s (240 k-points, light settings) on 4 vCPUs, summing to 2.2 min.", "r²SCAN single point, 9 runs: from 4 s (9 atoms, 200 k-points, spin-polarised, light settings) to 21 s (18 atoms, 108 k-points, spin-polarised, light settings) on 16 vCPUs, summing to 1.9 min.", "r²SCAN relaxation, 2 runs (9 atoms): 5 s (100 k-points, 7 steps) and 8 s (240 k-points, 6 steps) on 16 vCPUs (AMD EPYC).", "r²SCAN single point with band energies (9 atoms, 240 k-points, bands at 314 k-points): 11 s on 16 vCPUs (AMD EPYC).", "Together these used 47 vCPU-minutes."]}}